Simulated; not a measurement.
{"material": "HfO2 with Mg on 3.12% of the cation sites and compensating vacancies on 1.56% of the O sites, as a (001) film at +2% biaxial strain", "series": ["Fluorite oxides with 1 Mg on cation sites and 1 anion vacancy, in a cell of 32 formula units, as a (001) film at +2% strain: the host changes", "HfO2 with 1 X on cation sites and 1 anion vacancy, in a cell of 32 formula units, as a (001) film at +2% strain: the element X changes", "HfO2 with 1 Mg on cation sites and 1 anion vacancy, in a cell of 32 formula units, as a (001) film: the strain changes", "HfO2 with n Mg on cation sites and n anion vacancies, in a cell of 32 formula units, as a (001) film at +2% strain: the number n changes"], "method": "Plane-wave PAW DFT in our DFT code, with static nuclei, in a neutral periodic cell of 32 formula units, Hf31MgO63. Structures were searched with the learned potential PET-MAD, which also proposed the steps, and relaxed on r²SCAN+rVV10's forces at the k-point (¼, ¼, ¼). Values in r²SCAN, PBEsol and LDA are each relaxed again in that functional, on its own lattice, and HSE06's are single points on the r²SCAN+rVV10 structures. Energies, gaps and charges are taken on four k-points that include Γ, after a search for lower electronic states, which also tries spin in the main method, and in the others if the gap is narrow. A gap is between the last filled and the first empty level there, a defect's included. The smooth cutoff is centred at 570 eV, or 510 eV in HSE06. The film is a bulk cell with no surfaces, whose plane is held at this strain from the same composition's stress-free polar phase (positive is tensile). It can stretch and shear out of that plane. The polar phase's long axis is a, its polar and spacer layers alternate along b, and its polar axis is c. Space groups are those of the pure oxides. The starting state was tested for a plateau by relaxing its atoms further, towards 0.001 eV/Å, and then its cell if they moved, and any fall of over 0.5 meV per formula unit was kept. The reversed states and any minimum on a route weren't tested so. The cations are in one fixed quasi-random arrangement. VASP 6.6.1 repeated the r²SCAN+rVV10 points at (¼, ¼, ¼) and 600 eV. Coordinations are Hoppe's effective ones, with their weighted bond lengths. The dopants' and vacancies' sites aren't searched again in the reversed state, so it can differ in energy. Uniform reversal is a climbing elastic band on which the rows of anions along c are held in step, as is the ions' net shift along a and b. The atoms are otherwise free. A barrier is its top over the starting state. That top wasn't tested for a second unstable direction, so a lower way may lie beside it. The polarisation is half the charge that a reversal moves along c, by Berry phases. Those phases, and the images' and the reversed state's energies, are at (¼, ¼, ¼). The steepest slope is the field along c at which the band's own path would run downhill throughout. Nothing is relaxed in a field, so it only estimates the intrinsic coercive field. Real films switch by nuclei and moving walls, at lower fields. The free path holds no atoms, and its barrier depends on the cell's size. It was searched with PET-MAD, on which its way between the saddles rests. The other methods have only the saddle that is highest in the main one.", "known_errors": ["The checks against measurements give mean differences, for r²SCAN+rVV10 unless another method is named. Our marks were set beforehand. A value's is in brackets, and changes between compositions or stresses have to be within 50% of their size, with 80% going the right way.", "The polarisation by the tetragonal route, against spontaneous ones inferred from Y-doped HfO2 films: 12% off on 3 values (mark 20%). This met our marks.", "That polarisation, against √3 times the remanent one of (111) HfO2 films with Ce, Y or Zr: 2.1 times as large on 5 values (mark 20%); the changes are 46% off; 2 of 2 go the right way. This missed our marks. A remanent value counts only the part of a film that is polar and switches.", "The steepest slope of a uniform reversal's energy against its polarisation, on the route where it's least, against the coercive fields along c of (111) HfO2 films with Ce, Y or Zr: 7.7 times as large on 5 values (mark 50%). This missed our marks. Films switch by nuclei and moving walls.", "Barriers have no measured values. Other dopants weren't checked, nor the effects of vacancies or strain.", "VASP's r²SCAN+rVV10 differs by 4% on 22 barriers (of 74 meV per formula unit on average).", "In undoped crystals, on 24 barriers (of 106 meV per formula unit on average), the differences from the RPA are 5% for r²SCAN+rVV10, 7% for r²SCAN, 5% for PBEsol, 9% for LDA and 12% for HSE06.", "The free path is searched twice, the second time harder, and the lower sound one is kept. ", "Our DFT code warns that the Berry phases' mesh is coarse, but 2×2×4 k-points changed 15 polarisations by 0.3% at most.", "Another quasi-random arrangement of the dopants changed 48 uniform barriers by 11% on average, and 37 meV per formula unit at most."], "doubts": ["Some of these results are doubtful; see the notes after them."], "starting_state": {"r²SCAN+rVV10": {"a_b_c_A": [5.327, 5.116, 4.999], "volume_per_cation_site_A3": 34.06, "by_element": {"Mg": {"coordination": 5.1, "bond_A": 2.094, "bader_charge_e": 1.77}, "Hf": {"coordination": 6.6, "bond_A": 2.139, "bader_charge_e": 2.73}, "O": {"coordination": 3.4, "bond_A": 2.138, "bader_charge_e": -1.37}}, "mean_anion_shifts_from_fluorite_A": {"tetragonal_along_a": 0.366, "polar_along_c": 0.251, "antipolar_along_c": 0.263}, "mean_stress_in_the_plane_GPa": 8.4}, "gap_eV": {"r²SCAN+rVV10": 4.16, "HSE06": 5.35}}, "uniform_reversal": {"by the tetragonal structure": {"motion": "The threefold oxygens go back through their fluorite sites, and the same layers end polar.", "barrier_meV_per_formula_unit": null, "polarisation_uC_per_cm2": {"r²SCAN+rVV10": 43.0, "r²SCAN": 40.4, "PBEsol": 43.6, "LDA": 47.1}, "reversed_state's_energy_meV_per_formula_unit": {"r²SCAN+rVV10": 8.5, "r²SCAN": 8.9, "PBEsol": 7.6, "LDA": 7.9}, "no_field": "The r²SCAN+rVV10 band left this route.", "r²SCAN+rVV10": {"tetragonal_minimum": "none, so the band may pass by other structures", "note": "A structure on the way lies below both polar states, so they're only metastable against it.", "anions'_mean_travel_against_the_cations_A": 0.499, "effective_charge_of_an_anion_over_that_travel_e": -1.86, "images": {"charge_switched_uC_per_cm2": [0.0, 6.1, 12.9, 18.1, 28.6, 36.0, 41.4, 45.6, 46.1, 46.7, 47.0, 46.9, 47.1, 50.4, 49.9, 46.9, 44.3, 42.0, 40.6, 39.9, 43.0, 46.7, 52.9, 62.1, 73.6, 80.1, 86.1], "energy_meV_per_formula_unit": [0.0, 12.6, 15.2, 0.8, -3.8, -23.3, -51.0, -55.1, -31.0, 2.6, 37.3, 58.6, 61.1, 58.6, 57.1, 53.2, 35.0, 0.5, -27.8, -49.7, -46.2, -23.0, 4.4, 20.8, 27.9, 19.6, 8.5], "largest_force_left_eV_per_A": 0.07}}, "top": {"r²SCAN+rVV10": {"a_b_c_A": [5.327, 5.116, 5.015], "angles_deg": [90.2, 88.4, 90.0], "volume_per_cation_site_A3": 34.16, "by_element": {"Mg": {"coordination": 4.3, "bond_A": 2.029, "bader_charge_e": 1.76}, "Hf": {"coordination": 6.0, "bond_A": 2.115, "bader_charge_e": 2.73}, "O": {"coordination": 3.1, "bond_A": 2.115, "bader_charge_e": -1.37}}, "mean_anion_shifts_from_fluorite_A": {"tetragonal_along_a": 0.341, "polar_along_c": -0.023, "antipolar_along_c": 0.03}, "mean_stress_in_the_plane_GPa": 5.1}, "gap_eV": {"r²SCAN+rVV10": 4.75, "HSE06": 5.9}}}, "with the layers changing roles": {"motion": "The spacer layers turn polar as the polar ones turn into spacers. Halfway is the Pbcn structure, or the tetragonal one where the antipolar shift vanishes.", "barrier_meV_per_formula_unit": {"r²SCAN+rVV10": 18.3, "r²SCAN": 13.0, "PBEsol": 16.8, "LDA": 24.8, "HSE06": 14.6, "r²SCAN+rVV10 in VASP": 19.4}, "polarisation_uC_per_cm2": {"r²SCAN+rVV10": 44.1, "r²SCAN": 40.8, "PBEsol": 44.4, "LDA": 48.1}, "steepest_slope_as_a_field_there_and_back_MV_per_cm": {"r²SCAN+rVV10": [25.0], "r²SCAN": [34.7, 26.6], "PBEsol": [36.4, 27.1], "LDA": [39.1, 29.8]}, "reversed_state's_energy_meV_per_formula_unit": {"r²SCAN+rVV10": 10.8, "r²SCAN": 10.8, "PBEsol": 11.9, "LDA": 13.6}, "antipolar_shift_near_halfway_A": {"r²SCAN+rVV10": 0.27, "r²SCAN": 0.27, "PBEsol": 0.27, "LDA": 0.26}, "r²SCAN+rVV10": {"note": "A structure on the way lies below both polar states, so they're only metastable against it.", "anions'_mean_travel_against_the_cations_A": 0.509, "effective_charge_of_an_anion_over_that_travel_e": -1.87, "images": {"charge_switched_uC_per_cm2": [0.0, 5.7, 9.2, 16.2, 27.0, 36.0, 41.9, 46.7, 48.9, 54.8, 62.6, 71.3, 79.4, 82.8, 88.2], "energy_meV_per_formula_unit": [0.0, 12.0, 16.9, 2.9, -2.8, -22.8, -53.3, -65.7, -46.7, -14.0, 9.8, 11.6, 18.3, 15.9, 10.8], "largest_force_left_eV_per_A": 0.07}}, "top": {"r²SCAN+rVV10": {"a_b_c_A": [5.327, 5.116, 5.02], "angles_deg": [90.3, 87.7, 90.0], "volume_per_cation_site_A3": 34.17, "by_element": {"Mg": {"coordination": 5.2, "bond_A": 2.121, "bader_charge_e": 1.77}, "Hf": {"coordination": 6.3, "bond_A": 2.124, "bader_charge_e": 2.73}, "O": {"coordination": 3.3, "bond_A": 2.126, "bader_charge_e": -1.37}}, "mean_anion_shifts_from_fluorite_A": {"tetragonal_along_a": 0.386, "polar_along_c": -0.208, "antipolar_along_c": 0.272}, "mean_stress_in_the_plane_GPa": 5.6}, "gap_eV": {"r²SCAN+rVV10": 4.3, "HSE06": 5.47}}}, "across the cation planes": {"motion": "The threefold oxygens go on through a plane of cations, by the Pbcm structure. That moves charge the opposite way to the other two routes.", "barrier_meV_per_formula_unit": {"r²SCAN+rVV10": 164.4, "r²SCAN": 182.3, "PBEsol": 164.6, "LDA": 153.9, "HSE06": 197.6, "r²SCAN+rVV10 in VASP": 165.0}, "polarisation_uC_per_cm2": {"r²SCAN+rVV10": 69.7, "r²SCAN": 71.8, "PBEsol": 69.1, "LDA": 67.5}, "steepest_slope_as_a_field_there_and_back_MV_per_cm": {"r²SCAN+rVV10": [16.8, 16.8], "r²SCAN": [17.9, 17.9], "PBEsol": [16.9, 16.9], "LDA": [16.8, 16.9]}, "reversed_state's_energy_meV_per_formula_unit": {"r²SCAN+rVV10": 0.0, "r²SCAN": 0.0, "PBEsol": 0.0, "LDA": 0.0}, "r²SCAN+rVV10": {"anions'_mean_travel_against_the_cations_A": 0.729, "effective_charge_of_an_anion_over_that_travel_e": -2.06, "images": {"charge_switched_uC_per_cm2": [0.0, 8.2, 18.5, 32.5, 50.0, 69.6, 89.4, 106.9, 120.9, 131.2, 139.3], "energy_meV_per_formula_unit": [0.0, 9.7, 40.5, 90.3, 141.2, 164.2, 141.1, 90.1, 40.3, 9.6, 0.0], "largest_force_left_eV_per_A": 0.03}}, "top": {"r²SCAN+rVV10": {"a_b_c_A": [5.327, 5.116, 4.845], "volume_per_cation_site_A3": 33.01, "by_element": {"Mg": {"coordination": 5.0, "bond_A": 2.053, "bader_charge_e": 1.76}, "Hf": {"coordination": 6.3, "bond_A": 2.139, "bader_charge_e": 2.72}, "O": {"coordination": 3.2, "bond_A": 2.127, "bader_charge_e": -1.37}}, "mean_anion_shifts_from_fluorite_A": {"tetragonal_along_a": 0.353, "polar_along_c": 0.596, "antipolar_along_c": 0.596}, "mean_stress_in_the_plane_GPa": 9.2}, "gap_eV": {"r²SCAN+rVV10": 3.69, "HSE06": 4.86}}}}, "easiest_uniform_route": {"r²SCAN+rVV10": "with the layers changing roles", "r²SCAN": "with the layers changing roles", "PBEsol": "with the layers changing roles", "LDA": "with the layers changing roles", "HSE06": "with the layers changing roles", "r²SCAN+rVV10 in VASP": "with the layers changing roles"}, "lowest_free_path_found": {"search": "PET-MAD relaxed 14 paths, towards 3 reversed states. The one that was kept, by its r²SCAN+rVV10 top, began as the route with the layers changing roles, taken as a moving front. It has 2 high summits in PET-MAD, of which r²SCAN+rVV10 refined 1.", "barrier_meV_per_formula_unit": {"r²SCAN+rVV10": 17.4, "r²SCAN": 12.6, "PBEsol": 16.1, "LDA": 23.7, "HSE06": 13.5, "r²SCAN+rVV10 in VASP": 18.5}, "note": "Its rows of oxygen are in step at its top, as at a saddle of uniform reversal, though a single atom can lead the motion there.", "PET-MAD": {"deepest_well_on_the_way_under_both_polar_states_meV_per_formula_unit": 86}, "r²SCAN+rVV10": {"barrier_eV_per_cell": 0.56, "rows_of_oxygen_at_the_top": {"under a fifth of the way": 0, "on their way": 0, "over four fifths of the way": 16}}, "top": {"r²SCAN+rVV10": {"a_b_c_A": [5.327, 5.116, 5.02], "angles_deg": [90.4, 87.8, 90.0], "volume_per_cation_site_A3": 34.17, "by_element": {"Mg": {"coordination": 5.3, "bond_A": 2.124, "bader_charge_e": 1.77}, "Hf": {"coordination": 6.4, "bond_A": 2.124, "bader_charge_e": 2.73}, "O": {"coordination": 3.3, "bond_A": 2.127, "bader_charge_e": -1.37}}, "mean_anion_shifts_from_fluorite_A": {"tetragonal_along_a": 0.385, "polar_along_c": -0.208, "antipolar_along_c": 0.269}, "mean_stress_in_the_plane_GPa": 5.7}, "gap_eV": {"r²SCAN+rVV10": 4.33, "HSE06": 5.5}}}, "changes": {"from": "HfO2 with Mg on 3.12% of the cation sites and compensating vacancies on 1.56% of the O sites, as a (001) film at 0% biaxial strain", "the barrier to uniform reversal with the layers changing roles, in meV per formula unit": {"r²SCAN+rVV10": -39.4, "PBEsol": -33.6, "LDA": -33.7, "HSE06": -29.7, "methods_agree_on_the_sign": "yes"}, "the barrier to uniform reversal across the cation planes, in meV per formula unit": {"r²SCAN+rVV10": 2.3, "r²SCAN": 8.6, "PBEsol": 1.1, "LDA": -7.2, "HSE06": 8.9, "methods_agree_on_the_sign": "no"}, "the barrier on the lowest free path found, in meV per formula unit": {"r²SCAN+rVV10": -16.1, "r²SCAN": -20.8, "PBEsol": -14.7, "LDA": -9.5, "HSE06": -21.9, "methods_agree_on_the_sign": "yes", "note": "The other case's record lists a doubt on this. The two paths lead to different reversed states, by different routes, which the methods can rank differently. The two paths differ in kind, as only one has its rows in step at its top."}, "the polarisation that reverses by the tetragonal structure, in μC/cm²": {"r²SCAN+rVV10": -7.2, "r²SCAN": -8.0, "PBEsol": -7.0, "LDA": -5.7, "methods_agree_on_the_sign": "yes"}, "the polarisation that reverses across the cation planes, in μC/cm²": {"r²SCAN+rVV10": 2.9, "r²SCAN": 3.8, "PBEsol": 2.6, "LDA": 1.2, "methods_agree_on_the_sign": "yes"}}, "r²SCAN+rVV10_structure_at_the_top_with_the_layers_changing_roles": {"cell_A": [[10.654, 0.0, 0.0], [0.0, 10.231, 0.0], [0.394, -0.054, 10.031]], "fractional_positions": {"Mg": "0.0332 0.0029 0.0356", "Hf": "0.0146 0.9954 0.5386; 0.9823 0.2384 0.2647; 0.9826 0.2592 0.7871; 0.0100 0.4897 0.0399; 0.0227 0.4854 0.5239; 0.9822 0.7640 0.2812; 0.0028 0.7293 0.7549; 0.2296 0.9909 0.2823; 0.2234 0.0027 0.7792; 0.2605 0.2573 0.0378; 0.2726 0.2622 0.5287; 0.2341 0.5103 0.2670; 0.2310 0.4883 0.7878; 0.2634 0.7659 0.0295; 0.2627 0.7646 0.5359; 0.5219 0.9897 0.0280; 0.5109 0.9923 0.5356; 0.4838 0.2417 0.2707; 0.4804 0.2602 0.7832; 0.5097 0.4896 0.0384; 0.5209 0.4880 0.5303; 0.4795 0.7580 0.2837; 0.4792 0.7444 0.7697; 0.7322 0.9922 0.2813; 0.7325 0.0150 0.7661; 0.7619 0.2601 0.0384; 0.7733 0.2651 0.5304; 0.7343 0.5061 0.2773; 0.7342 0.4975 0.7874; 0.7619 0.7536 0.0378; 0.7625 0.7637 0.5397", "O": "0.1734 0.1036 0.1208; 0.0654 0.0942 0.3643; 0.1797 0.0962 0.6020; 0.0601 0.0924 0.8491; 0.1094 0.3635 0.1642; 0.1705 0.3874 0.4153; 0.1138 0.3576 0.6578; 0.1330 0.3520 0.9119; 0.1752 0.5950 0.0942; 0.0643 0.5981 0.3497; 0.1627 0.6118 0.6276; 0.0642 0.5812 0.8614; 0.1180 0.8545 0.1628; 0.1343 0.8599 0.4128; 0.1138 0.8652 0.6573; 0.1388 0.8603 0.9069; 0.4264 0.1539 0.0979; 0.3160 0.1541 0.3552; 0.4283 0.1570 0.6129; 0.3135 0.1568 0.8606; 0.3599 0.3874 0.1612; 0.4178 0.3702 0.4131; 0.3629 0.3972 0.6575; 0.3836 0.3952 0.9092; 0.4179 0.6493 0.1179; 0.3135 0.6592 0.3631; 0.4241 0.6547 0.5994; 0.3150 0.6538 0.8534; 0.3631 0.8952 0.1575; 0.3851 0.8925 0.4108; 0.3597 0.8918 0.6620; 0.4084 0.8748 0.9115; 0.6701 0.1004 0.1173; 0.5640 0.0889 0.3584; 0.6764 0.0978 0.5940; 0.5640 0.0974 0.8522; 0.6091 0.3620 0.1634; 0.6648 0.3799 0.4159; 0.6151 0.3606 0.6622; 0.6341 0.3636 0.9115; 0.6723 0.5940 0.1063; 0.5643 0.5966 0.3566; 0.6741 0.6036 0.6199; 0.5714 0.6036 0.8686; 0.6083 0.8533 0.1553; 0.6363 0.8579 0.4099; 0.6104 0.8647 0.6632; 0.6832 0.8908 0.9175; 0.9207 0.1561 0.0997; 0.8145 0.1534 0.3558; 0.9218 0.1532 0.6177; 0.8125 0.1639 0.8600; 0.8588 0.3910 0.1630; 0.9152 0.3699 0.4110; 0.8642 0.3992 0.6587; 0.8822 0.3968 0.9118; 0.9214 0.6515 0.1152; 0.8136 0.6605 0.3635; 0.9264 0.6534 0.5941; 0.8290 0.6698 0.8580; 0.8581 0.8873 0.1524; 0.8850 0.8949 0.4165; 0.8682 0.8869 0.6818"}}, "notes_on_the_results": {"doubts": ["In r²SCAN+rVV10 the band by the tetragonal structure doubles back, so its top (61.2 meV per formula unit) isn't counted as this route's barrier, and nor are the other methods'.", "In r²SCAN+rVV10 the band with the layers changing roles passes through a structure 66 meV per formula unit below both polar states. The barrier that is given counts from the start, and the climb out of that structure is larger.", "In PET-MAD the free path passes through a structure 86 meV per formula unit below both polar states. The barrier that is given counts from the start, and the climb out of that structure is larger."]}, "run_times": ["tighter r²SCAN+rVV10 relaxations of the phases in our DFT code, 5 runs (95 atoms): 55 to 121 s each on 8 vCPUs (AMD EPYC, Intel Xeon).", "one route's r²SCAN+rVV10 relaxations and elastic bands in our DFT code, with starts and steps from PET-MAD, 4 runs (95 atoms): 853 to 9,061 s each on 8 vCPUs (AMD EPYC, Intel Xeon).", "a search for paths with PET-MAD, and its r²SCAN+rVV10 saddles in our DFT code, 2 runs (95 atoms): 908 to 1,660 s each on 16 vCPUs (AMD EPYC, Intel Xeon).", "r²SCAN+rVV10 single points in our DFT code, with a search for lower electronic states and Bader charges (95 atoms): 2,247 s on 8 vCPUs (AMD EPYC).", "the phases, bands and saddle relaxed again in r²SCAN, in our DFT code, with steps from PET-MAD (95 atoms): 3,114 s on 8 vCPUs (AMD EPYC).", "tighter r²SCAN relaxations of the phases in our DFT code (95 atoms): 496 s on 8 vCPUs (Intel Xeon).", "r²SCAN single points in our DFT code, with a search for lower electronic states (95 atoms): 716 s on 8 vCPUs (AMD EPYC).", "the phases, bands and saddle relaxed again in PBEsol, in our DFT code, with steps from PET-MAD (95 atoms): 2,245 s on 8 vCPUs (AMD EPYC).", "tighter PBEsol relaxations of the phases in our DFT code (95 atoms): 291 s on 8 vCPUs (Intel Xeon).", "PBEsol single points in our DFT code, with a search for lower electronic states (95 atoms): 316 s on 8 vCPUs (Intel Xeon).", "the phases, bands and saddle relaxed again in LDA, in our DFT code, with steps from PET-MAD (95 atoms): 4,817 s on 8 vCPUs (Intel Xeon).", "tighter LDA relaxations of the phases in our DFT code (95 atoms): 307 s on 8 vCPUs (Intel Xeon).", "LDA single points in our DFT code, with a search for lower electronic states (95 atoms): 225 s on 8 vCPUs (AMD EPYC 9755).", "HSE06 single points in our DFT code, with a search for lower electronic states (95 atoms): 72 s on one H100.", "r²SCAN+rVV10 single points in our DFT code, with a search for lower electronic states and Berry phases (95 atoms): 3,102 s on 8 vCPUs (AMD EPYC).", "r²SCAN single points in our DFT code, with a search for lower electronic states and Berry phases (95 atoms): 3,705 s on 8 vCPUs (AMD EPYC 9755).", "PBEsol single points in our DFT code, with a search for lower electronic states and Berry phases (95 atoms): 842 s on 8 vCPUs (AMD EPYC).", "LDA single points in our DFT code, with a search for lower electronic states and Berry phases (95 atoms): 1,425 s on 8 vCPUs (Intel Xeon)."]}